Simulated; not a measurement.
{"property": "formation energy and charge levels of a defect in a 2D semiconductor or insulator", "host": "monolayer WS₂ (2H) under 2% biaxial tension", "formula": "WS2", "defect": "the atoms of NH on a site of S", "symbol": "NH_S", "series": ["Groups on a site of S, in monolayer WS₂ under 2% biaxial tension, with what is put in changing", "NH_S in monolayer WS₂, with the biaxial strain changing"], "method": "Plane-wave PAW DFT in our DFT code, on a free-standing monolayer that repeats only in its plane, with no symmetry and no vibrations. r²SCAN+rVV10 made 61 rough relaxations in a cell of 48 sites at one k-point, from different sites, remade bonds, random moves and net spins, and from the lowest neutral shapes among 120 relaxations in a learned potential. The search had no starts from the learned potential PET-MAD. In 3,051 other cases its starts gave a neutral form over 0.1 eV (4% of a typical gap) below the other first starts' in 1.0%, and such a form of another defect in 2.4%. That test covered only neutral states. r²SCAN+rVV10 relaxed the lowest few at each charge in the main cell of 108 sites at Γ, and HSE06, which has no dispersion here, relaxed the lowest few of those, and each charge's shape at the next. r²SCAN+rVV10 also tried HSE06's lowest. rev-vdW-DF2 relaxed only r²SCAN+rVV10's lowest, or failing that HSE06's. Each of these three functionals has its own lattice, which is strained and held. Forces were brought under 0.025 eV/Å. The charges from −2 to +2 were tried. The screened hybrid is a single point on HSE06's structure. It is r²SCAN with a share of exact exchange that follows the sheet's calculated screening, from 6% at short range to 100% at long range. Spin–orbit coupling is only in the values that name it, which are single points with any moment along the normal. Each listed charge's lowest state in the main cell was tested by our DFT code's search for lower electronic states. A charged cell is corrected to a lone defect by our own form of the dielectric-slab correction (after Komsa and others, Phys. Rev. X 4, 031044), with r²SCAN+rVV10's static polarisabilities and the far atoms' potentials.", "lab_check_and_known_error": "This kind missed its lab check for levels, sites and ionisation energies, and passed it for the type of doping. The levels were measured by tunnelling in Mo and W dichalcogenides on substrates, while these sheets are free, and are themselves uncertain by 0.1 to 0.35 eV. With spin–orbit shifts added, HSE06's one-electron levels missed 21 measured depths by 0.30 eV on average (14% of the gap, against a mark of 10%), mostly by being shallower, and ordered 87% of clearly different pairs rightly. Its charge transition levels missed 12 by 0.29 eV (15%), the screened hybrid's by 0.27 (14%), and both ordered only 55% rightly. HSE06 had the measured type of doping in 24 of 26 cases, and the site, shape or spin in 10 of 14, some of them measured on thicker crystals, and two hosts' ionisation energies missed by 3% on average. Before doubtful measurements were set aside those were 25 of 29, 10 of 15 and, for three hosts, 6%. No formation energy was checked against a measurement. In r²SCAN+rVV10, and mostly in Mo and W dichalcogenides, a cell about twice as large moved formation energies and levels by 0.02 eV on average (under 1% of the mean energy or gap), though a shallow carrier's can move by 0.2. In that functional VASP repeated 49 formation energies to 0.02 eV on average (0.7% of their mean size), and 99 levels to under 0.01 eV (0.3% of the gap). In 59 cases from across this kind, a search with three times the starts found an HSE06 state that was over 0.1 eV lower (4% of a typical gap) at 10 of 195 charges, by up to 0.85 eV, though at none in a Mo or W dichalcogenide.", "definitions": "A defect counts as named while its guests stay near their sites and no other atom leaves its own by most of a bond. Other defects of the same atoms, such as swaps, weren't searched in full. Charge transition levels are thermodynamic, between the lowest shapes and spins found at each charge, and include the weakly screened energy of charging a sheet in vacuum. Of the band gaps, only the screened hybrid's and G₀W₀'s have that energy too, so a level just beyond another method's edge (a negative depth) can be inside a free sheet's gap. The screened hybrid's depths can be a few tenths of an eV too large, as its gap is mostly wider than G₀W₀'s and lacks spin–orbit coupling. A substrate or a dielectric would narrow the gap, and make donors and acceptors shallower. A carrier spreads over the cell if its mean weight on the outer half of the atoms is over 60% of that on all. A charge that is only such a carrier isn't counted, and a method that doesn't hold a charge has no value for its levels. A defect that is positive at mid-gap acts as a donor, and one that is negative as an acceptor, while a neutral one may still be a deep trap. There two charges are given where a level lies within 0.1 eV, and a neutral defect's spread carrier counts as given up. The screening length is 2π times the in-plane polarisability. One-electron levels are Kohn–Sham eigenvalues above that method's valence band, aligned by the far atoms with no charge correction. They're among the ten bands on either side of the last filled one, less those that spread over the cell. Without spin or spin–orbit coupling each holds two electrons. HSE06's solid reservoirs have r²SCAN+rVV10's cells, which are scaled to its own minimum unless they hold layers, chains or molecules. In a limit that is rich in one of the host's elements, the monolayer sets the other's, and no further compound is considered. A method in which the monolayer is unstable against its elements has no such limits. Heights count from the bent sheet, and nearest atoms are in Å from the defect's middle, with z along the normal. Moments are Hirshfeld's. A small v is a vacancy.", "notes": ["At the charge +2, r²SCAN+rVV10 didn't hold a further hole at the defect.", "At the charge +1, r²SCAN+rVV10 didn't hold a further hole at the defect.", "At the charge -1, r²SCAN+rVV10 didn't hold a further electron at the defect.", "At the charge -2, r²SCAN+rVV10 didn't hold a further electron at the defect."], "host_values": {"lattice_constants_Å": {"HSE06": [3.222], "r²SCAN+rVV10": [3.233], "rev-vdW-DF2": [3.237]}, "bonds_in_HSE06_Å": {"W–S": [2.41]}, "band_gap_eV": {"HSE06": 1.87, "screened hybrid": 2.42, "r²SCAN+rVV10": 1.47, "rev-vdW-DF2": 1.45, "r²SCAN+rVV10 with spin–orbit coupling": 1.43}, "valence_band_from_the_vacuum_eV": {"HSE06": -6.02, "screened hybrid": -6.32, "r²SCAN+rVV10": -5.82, "rev-vdW-DF2": -5.87, "r²SCAN+rVV10 with spin–orbit coupling": -5.79}, "static_screening_length_in_r²SCAN+rVV10_Å": 39.2, "formation_energy_eV_per_formula_unit": {"HSE06": -2.7, "r²SCAN+rVV10": -2.51, "rev-vdW-DF2": -2.45}}, "formation_energy_when_neutral_eV": {"from N₂ gas, H₂ gas and α-S": {"HSE06": 0.32, "r²SCAN+rVV10": 0.12, "rev-vdW-DF2": 0.17}, "on the two limits": "They are lower bounds, since a guest's own compounds with the host's elements may form first, which can raise them by several eV.", "W-rich, with N from N₂ gas and H from H₂ gas": {"HSE06": -1.03, "r²SCAN+rVV10": -1.13, "rev-vdW-DF2": -1.06}, "S-rich, with N from N₂ gas and H from H₂ gas": {"HSE06": 0.32, "r²SCAN+rVV10": 0.12, "rev-vdW-DF2": 0.17}}, "charge_with_the_Fermi_level_at_mid_gap": {"HSE06": "0", "screened hybrid": "0", "r²SCAN+rVV10": "0", "rev-vdW-DF2": "0"}, "charges_stable_within_the_gap": {"HSE06": [0], "screened hybrid": [0]}, "charge_transition_levels": [], "agreement_of_the_methods": "HSE06, r²SCAN+rVV10 and rev-vdW-DF2 agree on the sign of the formation energy from the elements, and span 0.20 eV, or 62% of the largest. HSE06, screened hybrid, r²SCAN+rVV10 and rev-vdW-DF2 agree on its charge at mid-gap.", "states": [{"charge": 0, "method": "HSE06", "net_spin_μB": 0, "structure": "One N lies 0.49 Å inwards from a site of S, with 1 H at 1.01 Å and 3 W at 2.10 Å. One H lies 0.52 Å outwards from a site of S, with 1 N at 1.01 Å.", "Bader_charges_e": ["N -1.36", "H +0.41"], "one_electron_levels_in_the_gap_eV": {"HSE06": [], "r²SCAN+rVV10 with spin–orbit coupling": []}, "nearest_atoms": ["N 0.00 0.00 1.00", "H 0.00 0.00 2.01", "W 0.00 -1.80 -0.08", "W 1.56 0.90 -0.08", "W -1.56 0.90 -0.08", "S 0.00 0.00 -1.68", "S -3.16 0.00 1.50", "S -1.58 2.74 1.50", "S 1.58 -2.74 1.49", "S 3.16 0.00 1.49", "S 1.58 2.74 1.49", "S -1.58 -2.74 1.49"]}], "lowest_neutral_shapes_of_the_search": [{"method": "r²SCAN+rVV10, roughly, in the small cell", "above_the_lowest_eV": 0.0, "net_spin_μB": 0, "structure": "One N lies 0.48 Å inwards from a site of S, with 1 H at 1.02 Å and 3 W at 2.11 Å. One H lies 0.53 Å outwards from a site of S, with 1 N at 1.02 Å."}, {"method": "r²SCAN+rVV10, roughly, in the small cell", "above_the_lowest_eV": 2.31, "net_spin_μB": 0, "structure": "One N lies 0.52 Å inwards from a site of S, with 3 W at 2.04 Å. One H lies 0.15 Å from the sheet's middle plane, in a hollow, with 3 W at 1.85 (×2) and 1.87 Å."}, {"method": "r²SCAN+rVV10, roughly, in the small cell", "above_the_lowest_eV": 2.39, "net_spin_μB": 0, "structure": "One N lies 0.52 Å inwards from a site of S, with 3 W at 2.01 and 2.04 (×2) Å. One H lies 1.25 Å beyond the sheet's outer plane of atoms, in line with a site of S along the normal, with 1 S at 1.36 Å."}], "run_times": ["r²SCAN+rVV10 single point in our DFT code (48 atoms): 14 s on 4 vCPUs (AMD EPYC).", "r²SCAN+rVV10 rough relaxations of the search, up to eight in turn, in our DFT code, 13 runs (49 atoms): 65 to 679 s each on 4 vCPUs (AMD EPYC 9755).", "relaxations with a learned potential, and not DFT (49 atoms): 5 s on one shared H100.", "r²SCAN+rVV10 single point in our DFT code, 3 runs (108 to 109 atoms): 73 to 159 s each on 16 vCPUs (AMD EPYC 9755, Intel Xeon).", "r²SCAN+rVV10 relaxation in our DFT code, 6 runs (109 atoms): 80 to 309 s each on 16 vCPUs (AMD EPYC 9755).", "HSE06 single point in our DFT code (108 atoms): 10 s on one H200.", "HSE06 relaxation in our DFT code (109 atoms): 20 s on one H100.", "HSE06 search for a lower electronic state in our DFT code (109 atoms): 52 s on one H100.", "r²SCAN+rVV10 search for a lower electronic state in our DFT code (109 atoms): 933 s on 16 vCPUs (AMD EPYC 9755).", "screened hybrid single point in our DFT code (108 atoms): 886 s on 16 vCPUs (AMD EPYC 9755).", "screened hybrid single point with a search for a lower electronic state in our DFT code (109 atoms): 44 s on one H100.", "rev-vdW-DF2 single point in our DFT code (108 atoms): 44 s on 16 vCPUs (Intel Xeon).", "rev-vdW-DF2 relaxation with a search for a lower electronic state in our DFT code (109 atoms): 110 s on 16 vCPUs (AMD EPYC 9755).", "r²SCAN+rVV10 spin–orbit single point in our DFT code (108 atoms): 17 s on one H100.", "r²SCAN+rVV10 spin–orbit single point with a search for a lower electronic state in our DFT code (109 atoms): 19 s on one H100."]}